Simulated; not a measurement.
{"title": "HCl breaking the last Ge–Si back bond of (*Si)GeH₂(OH), on Si(111), with one H on each top Si atom", "sort": "cleavage of the last back bond", "process": "chemical etching, by neutral molecules or atoms in a vacuum, with no ions, light or solvent", "equation": "(*Si)GeH₂(OH) + HCl(g) → *SiH + GeH₂Cl(OH)(g)", "notation": "A star marks an atom that is bound to the rest of the solid, a dot a dangling bond, and (g) one molecule or atom in the gas.", "surface": "Si(111), with one H on each top Si atom. In place of one H, a further Ge atom with H, H and OH was bound to the surface.", "molecules": ["HCl, hydrogen chloride"], "series": [{"series": "A molecule breaks one of a surface atom's bonds (the proton's relay: none; the surface: Si(111), with one H on each top Si atom; the site: 1; the bond: to *Si (a back bond); the atom's end groups: H₂(OH); the atom's bonds to the solid: 1; the added atom: Ge)", "what_changes": "the etchant", "here": "HCl"}, {"series": "A molecule breaks one of a surface atom's bonds (the etchant: HCl; the proton's relay: none; the surface: Si(111), with one H on each top Si atom; the site: 1; the bond: to *Si (a back bond); the atom's bonds to the solid: 1; the added atom: Ge)", "what_changes": "the atom's end groups", "here": "H₂(OH)"}], "method": {"slab": "The slab was cut from the bulk crystal, with 3 bilayers and an H-capped back. The lowest bilayer and its H are held. For this record DFT relaxed all but the 27 held atoms of the slab's 76 (GeSi₅₄H₂₀O), in a periodic cell of 11.53 by 11.53 Å at 120° (1.15 nm²) that is 27.5 Å high. The cell's sides and the held atoms' places were set beforehand, with our DFT code, another plane-wave PAW code.", "dft": "Plane-wave PAW DFT in VASP 6.6.1, with a cutoff of 500 eV, a 2×2 mesh of k-points shifted from Γ by 0.5 and 0.5 of a step, Gaussian smearing of 0.01 eV and a dipole correction. Each gas is one molecule in a box, at the same cutoff. The PAW datasets are VASP's Cl_h, Ge_d, H_GW, O_GW_new and Si, whose projectors are applied in real space on slabs. Structures were converged on r²SCAN+rVV10's own forces, to 0.03 eV/Å unless a doubt says otherwise, by our optimiser, in which a learned potential only chooses the next point. Each energy is then a single point from a fresh start, with its total moment held at a whole number. Where a closed shell on a slab had orbitals that polarise easily, or a narrow gap, a start with opposed moments was tried too, and a triplet if that won, if the gap was narrow or, in r²SCAN+rVV10, if one atom had filled and empty levels close together. A molecule with a small gap was tried at other total moments. Other methods began from r²SCAN+rVV10's moments, and on a slab kept an open shell's total. The lowest state is given, and that search can miss a lower one. The values in HSE06-D3(BJ), rev-vdW-DF2 and RPBE are such single points on r²SCAN+rVV10's structures, and not those methods' own minima or saddles. RPBE has no dispersion term, so can put a state that dispersion binds, as it does a large adsorbed molecule, far too high. Short launches in RPBE start each run, seed its spins, and print the charges of r²SCAN+rVV10's orbitals, which they then hold still. Their energies and forces, of which VASP can warn, aren't used. HSE06's exact exchange is on VASP's coarser grid (PRECFOCK = Fast), which by an estimate puts about 1% of such cases off by 0.02 to 0.05 eV, or over 10% of a small value.", "search": "Paths were searched with the potential PET-MAD (PET-MAD-S 1.6, learned from r²SCAN without spin), with D3(BJ) added. From 1 choice of reacting atoms it relaxed 112 poses with the bonds half made, tried to climb from 16 of them to saddles, and drove the bonds from 10 other starts, and found 26 paths, repeats included. 2 of the lowest paths were then tried in DFT. The record gives one that runs downhill from the gas if there is one, and otherwise the lowest, preferring those without side reactions. Each saddle has a negative curvature in DFT, and was followed down on both sides. A lower path, or another reaction altogether, may exist. Any barrier between the gas and the path's start wasn't searched for in DFT. Beside those counts, a second search from 40 new starts, with another learned potential, offered DFT one further path. The path that is given came from it. The lowest product was also sought by a second search, from new starts.", "clusters": "A value “on a cluster” is the slab's in HSE06-D3(BJ), plus the named method's less HSE06-D3(BJ)'s on H13ClGeOSi4, which is cut from each structure around the reacting atoms, with H on its 9 cut bonds. A gas is its own cluster. Those runs are PySCF's, all-electron and scalar-relativistic (X2C), with density fitting and no counterpoise correction. The functionals are in x2c-TZVPPall with added diffuse functions, and the VV10 and rVV10 terms are evaluated on densities that were converged without them. CCSD(T) is on restricted Hartree–Fock orbitals in x2c-TZVPPall, with a frozen core, and without the empty natural orbitals that MP2 and HSE06 hardly fill. MP2 adds those orbitals and the step to x2c-QZVPPall with diffuse functions, without extrapolating. Whatever the cluster leaves out, such as most of a molecule's binding by dispersion, stays the hybrid's. As a test of the cut, the change from r²SCAN+rVV10 to HSE06-D3(BJ) in the barrier differs by 0.00 eV between cluster and slab, or 0% of that value. In six steps of deposition, ωB97M-V's values on a cluster lay a mean 0.07 eV (6%) from its values on the whole slab in our DFT code, mostly binding more, and 0.19 eV (25%) for one adsorption.", "zero_point_terms": "They are harmonic, from the vibrations of 11 atoms at and around the reacting bonds, with all the others held. DFT's are from central differences of 0.03 Å, which soften the turning of an X–H, so that a free H₂'s or HF's reads up to about 200i cm⁻¹. "}, "known_errors": ["Where 17 saddles from the same search were set against experiments, mostly for small molecules on silicon and metals, r²SCAN+rVV10's energy from the gas was off by 0.38 eV on average (70% of their mean size), and too low in 16. Against seven measured activation energies of eliminations from silanes, halodisilanes and germanes in the gas, r²SCAN+rVV10 with zero-point terms was off by 0.18 eV on average (8%), and missed our mark on the changes between like reactions (0.28 eV off, or about 100% of their mean size). On those molecules ωB97M-V (7%) and CCSD(T) (5%) met our marks. The highest step of one atom's removal didn't predict the measured activation energies of eight whole etches of Si and SiO₂, and missed our mark. Three of those, all by halogens or their atoms, had a stage for which no path to a stable product was found, and the other five were off by 0.8 eV on average (about 80%). These checks, and any counts of repeated searches, are from calculations in our DFT code, another code. The quickest 26 of 28 steps that were searched afresh in both codes had the same sort of outcome, though in one a search found only a part of the path. Their r²SCAN+rVV10 barriers and other energies differed by a mean 0.018 eV (under 2%), and by at most 0.05 eV but for two reaction energies (0.13 and 0.28 eV), whose searches probably found different products. The other 2 weren't compared.", "In a random 44 steps with a whole barrier, a harder search from another seed moved that by a mean 0.04 eV (3%), and lowered no highest saddle by over 0.05 eV, but in two it found only a barrier 0.3 or 0.5 eV (5 or 48%) higher. Of eight with a partial or stray path, it lowered one by 1.05 eV (75% of those barriers' mean). Of 11 with no barrier, it gave a saddle in one. ", "Energies are electronic ones, extrapolated to no smearing, with no zero-point, thermal or entropy terms and no spin–orbit coupling. They hold for this slab and coverage, and the slab's size wasn't varied for this case."], "reacting_bonds": {"mechanism_searched": "The reacting Ge atom gains Cl, and the Si atom from which it parts gains H.", "site_and_mechanism": "directly", "bonds_to_form": ["Ge72–Cl77", "Si46–H78"], "bonds_to_break": ["Cl77–H78", "Ge72–Si46"]}, "outcome": "One saddle was found on the path.", "values": [{"quantity": "barrier", "definition": "The energy of the saddle less that of the adsorbed complex. The path itself starts 0.29 eV above the latter, and no barrier between those two was calculated.", "eV": {"r²SCAN+rVV10": 1.71, "CCSD(T) on a cluster": 1.99, "HSE06-D3(BJ)": 1.83, "rev-vdW-DF2": 1.61, "RPBE": 1.88, "ωB97M-V on a cluster": 1.92}, "agreement": "The slab's 3 methods with dispersion span 0.22 eV, or 13% of r²SCAN+rVV10's value.", "zero_point_term_to_add_eV": {"r²SCAN+rVV10": -0.06}}, {"quantity": "saddle's energy from the gas", "definition": "The energy of the saddle less that of the reactants apart. It's negative where the saddle lies below the gas's level.", "eV": {"r²SCAN+rVV10": 1.28, "CCSD(T) on a cluster": 1.62, "HSE06-D3(BJ)": 1.39, "rev-vdW-DF2": 1.2, "RPBE": 1.76, "ωB97M-V on a cluster": 1.54}, "agreement": "The slab's 3 methods with dispersion agree on the sign, and span 0.19 eV, or 15% of r²SCAN+rVV10's value. RPBE, without dispersion, has the same sign as r²SCAN+rVV10.", "zero_point_term_to_add_eV": {"r²SCAN+rVV10": -0.01}}, {"quantity": "reverse barrier", "definition": "The energy of the saddle less that of the path's end.", "eV": {"r²SCAN+rVV10": 1.87, "CCSD(T) on a cluster": 2.16, "HSE06-D3(BJ)": 1.88, "rev-vdW-DF2": 1.74, "RPBE": 2.26, "ωB97M-V on a cluster": 2.13}, "agreement": "The slab's 3 methods with dispersion span 0.14 eV, or 7% of r²SCAN+rVV10's value.", "zero_point_term_to_add_eV": {"r²SCAN+rVV10": -0.07}}, {"quantity": "adsorption energy", "definition": "The energy of the adsorbed complex less that of the reactants apart. It's negative where the gas binds, before it reacts. Only places near the reacting sites were searched.", "eV": {"r²SCAN+rVV10": -0.43, "CCSD(T) on a cluster": -0.36, "HSE06-D3(BJ)": -0.44, "rev-vdW-DF2": -0.42, "RPBE": -0.12, "ωB97M-V on a cluster": -0.38}, "agreement": "The slab's 3 methods with dispersion agree on the sign, and span 0.02 eV, or 5% of r²SCAN+rVV10's value. RPBE, without dispersion, has the same sign as r²SCAN+rVV10.", "zero_point_term_to_add_eV": {"r²SCAN+rVV10": 0.05}}, {"quantity": "reaction energy", "definition": "The energy of the products apart less that of the reactants apart. It's negative where the step releases energy. The surface after was relaxed from this path's end, and may not be in its lowest form.", "eV": {"r²SCAN+rVV10": -0.35, "CCSD(T) on a cluster": -0.26, "HSE06-D3(BJ)": -0.19, "rev-vdW-DF2": -0.29, "RPBE": -0.59, "ωB97M-V on a cluster": -0.31}, "agreement": "The slab's 3 methods with dispersion agree on the sign, and span 0.16 eV, or 46% of r²SCAN+rVV10's value. RPBE, without dispersion, has the same sign as r²SCAN+rVV10.", "zero_point_term_to_add_eV": {"r²SCAN+rVV10": 0.05}}, {"quantity": "reaction energy before anything leaves", "definition": "The energy of the path's end less that of the reactants apart.", "eV": {"r²SCAN+rVV10": -0.59, "CCSD(T) on a cluster": -0.54, "HSE06-D3(BJ)": -0.49, "rev-vdW-DF2": -0.54, "RPBE": -0.5, "ωB97M-V on a cluster": -0.59}, "agreement": "The slab's 3 methods with dispersion agree on the sign, and span 0.10 eV, or 17% of r²SCAN+rVV10's value. RPBE, without dispersion, has the same sign as r²SCAN+rVV10.", "zero_point_term_to_add_eV": {"r²SCAN+rVV10": 0.06}}, {"quantity": "desorption energy of what leaves", "definition": "The energy of the products apart less that of the path's end. It includes the surface's relaxation afterwards, and no barrier to it was searched for.", "eV": {"r²SCAN+rVV10": 0.24, "CCSD(T) on a cluster": 0.27, "HSE06-D3(BJ)": 0.31, "rev-vdW-DF2": 0.25, "RPBE": -0.09, "ωB97M-V on a cluster": 0.28}, "agreement": "The slab's 3 methods with dispersion agree on the sign, and span 0.07 eV, or 29% of r²SCAN+rVV10's value. RPBE, without dispersion, has the opposite sign to r²SCAN+rVV10.", "zero_point_term_to_add_eV": {"r²SCAN+rVV10": -0.02}}], "rate_constants": {"about": "log₁₀ of rates in s⁻¹ over one saddle at one site, by harmonic transition-state theory. Each takes its method's energies, and r²SCAN+rVV10's quantum vibrations of the atoms that the zero-point terms cover, with those under 50 cm⁻¹ raised to that. The spread is that of the methods with dispersion. It isn't the whole error, since tunnelling, other paths, anharmonic motion and the other atoms' entropy are left out. None is given where a barrier is too low for the theory, or from a molecule that the method binds by under 3kT. They haven't been checked against measurements, and aren't rates of growth or etching.", "tables": [{"of": "From the gas over the saddle. It's for a free site and an ideal gas at 1 Torr, and holds while adsorbed molecules mostly desorb again. None is given where they would mostly fill the site.", "rates": [{"celsius": 25, "log10_per_second": {"r²SCAN+rVV10": -18.9, "CCSD(T) on a cluster": -24.7, "HSE06-D3(BJ)": -20.7, "rev-vdW-DF2": -17.5, "RPBE": -27.0, "ωB97M-V on a cluster": -23.3}, "spread_in_decades": 7.2}, {"celsius": 250, "log10_per_second": {"r²SCAN+rVV10": -9.7, "CCSD(T) on a cluster": -13.0, "HSE06-D3(BJ)": -10.7, "rev-vdW-DF2": -8.9, "RPBE": -14.3, "ωB97M-V on a cluster": -12.2}, "spread_in_decades": 4.1}, {"celsius": 600, "log10_per_second": {"r²SCAN+rVV10": -4.7, "CCSD(T) on a cluster": -6.7, "HSE06-D3(BJ)": -5.3, "rev-vdW-DF2": -4.2, "RPBE": -7.4, "ωB97M-V on a cluster": -6.2}, "spread_in_decades": 2.5}]}, {"of": "From the adsorbed complex over the saddle. The molecule can desorb instead, so this doesn't rank gases by how readily they react.", "rates": [{"celsius": 25, "log10_per_second": {"r²SCAN+rVV10": -15.8, "CCSD(T) on a cluster": -20.5, "HSE06-D3(BJ)": -17.8, "rev-vdW-DF2": -14.2, "RPBE": null, "ωB97M-V on a cluster": -19.4}, "spread_in_decades": 6.3}, {"celsius": 250, "log10_per_second": {"r²SCAN+rVV10": -3.8, "CCSD(T) on a cluster": -6.5, "HSE06-D3(BJ)": -4.9, "rev-vdW-DF2": -2.9, "RPBE": null, "ωB97M-V on a cluster": -5.8}, "spread_in_decades": 3.6}, {"celsius": 600, "log10_per_second": {"r²SCAN+rVV10": 2.6, "CCSD(T) on a cluster": 1.0, "HSE06-D3(BJ)": 1.9, "rev-vdW-DF2": 3.2, "RPBE": null, "ωB97M-V on a cluster": 1.4}, "spread_in_decades": 2.2}]}, {"of": "Backwards from the path's end over the saddle. The molecule can desorb instead, so this doesn't rank gases by how readily they react.", "rates": [{"celsius": 25, "log10_per_second": {"r²SCAN+rVV10": -18.3, "CCSD(T) on a cluster": -23.2, "HSE06-D3(BJ)": -18.5, "rev-vdW-DF2": -16.0, "RPBE": null, "ωB97M-V on a cluster": -22.7}, "spread_in_decades": 7.2}, {"celsius": 250, "log10_per_second": {"r²SCAN+rVV10": -5.1, "CCSD(T) on a cluster": -7.9, "HSE06-D3(BJ)": -5.2, "rev-vdW-DF2": -3.8, "RPBE": null, "ωB97M-V on a cluster": -7.6}, "spread_in_decades": 4.1}, {"celsius": 600, "log10_per_second": {"r²SCAN+rVV10": null, "CCSD(T) on a cluster": 0.2, "HSE06-D3(BJ)": 1.9, "rev-vdW-DF2": 2.7, "RPBE": null, "ωB97M-V on a cluster": 0.4}}]}]}, "notes": ["A separate search over sites and conformers found no product of this equation alone that lies more than 0.05 eV below this path's."], "states": {"about": "All of these are r²SCAN+rVV10's, unless a key names another method. An atom's number is its place in the cell, and a bonded neighbour is any atom within about 1.3 times the sum of the covalent radii, which at a saddle can be a mere contact. Energies count from the surface before the step, with any arriving gas far away. An imaginary wavenumber is from DFT's curvature along a direction that the optimiser's model gave, so its size is roughly a lower limit. Stiff vibrations are the harmonic ones above 1300 cm⁻¹, of the atoms around the reacting bonds alone. A slab's gap and edges are those of the whole thin slab at its k-points, surface states and underside included, so they aren't the material's own. Those points omit Γ, so they can overstate even the slab's gap, and serve only to compare states. Where a molecule has no bound empty level, its LUMO is a state of its box. The dipole is the whole cell's, and is positive where its positive end is on top. Bader's charges are left out where their basins were doubtful, and on a slab with covalent bonds between like atoms, where their signs can mislead. Hirshfeld's are on another scale, and are usually several times smaller. ", "in_order": [{"state": "the surface before the step", "is": "a minimum", "lengths_Å": {"Ge72–Si46": 2.4}, "stiff_vibrations_per_cm": [2079, 2136, 3771], "bonded_neighbours_Å": {"Si46": "Si37 2.34, Si45 2.35, Si43 2.35, Ge72 2.40", "Ge72": "H73 1.53, H74 1.54, O75 1.79, Si46 2.40"}, "hirshfeld_charges_e": {"Si46": 0.0, "Ge72": 0.29}, "gap_eV": {"r²SCAN+rVV10": 1.43, "HSE06-D3(BJ)": 1.85}, "band_edges_from_the_vacuum_eV": {"r²SCAN+rVV10": {"highest_filled": -5.33, "lowest_empty": -3.9}, "HSE06-D3(BJ)": {"highest_filled": -5.58, "lowest_empty": -3.73}}, "dipole_e_Å": -0.17}, {"state": "the arriving gas", "is": "a molecule of HCl", "lengths_Å": {"Cl77–H78": 1.28}, "stiff_vibrations_per_cm": [2979], "bonded_neighbours_Å": {"Cl77": "H78 1.28", "H78": "Cl77 1.28"}, "hirshfeld_charges_e": {"Cl77": -0.11, "H78": 0.11}, "homo_lumo_gap_eV": {"r²SCAN+rVV10": 7.79, "HSE06-D3(BJ)": 8.3}}, {"state": "the adsorbed complex", "is": "a minimum off the path, the lowest that was found with the gas whole, which may lie at another site", "energy_eV": -0.43, "lengths_Å": {"Cl77–H78": 1.33, "H78–O75": 1.66, "Cl77–O75": 2.99}, "stiff_vibrations_per_cm": [2106, 2151, 2292, 3781], "bonded_neighbours_Å": {"O75": "H76 0.96, Ge72 1.82", "Cl77": "H78 1.33", "H78": "Cl77 1.33"}, "hirshfeld_charges_e": {"O75": -0.26, "Cl77": -0.16, "H78": 0.06}, "gap_eV": {"r²SCAN+rVV10": 1.43, "HSE06-D3(BJ)": 1.85}, "dipole_e_Å": -0.32}, {"state": "the path's start", "is": "a minimum", "energy_eV": -0.14, "lengths_Å": {"Ge72–Cl77": 4.24, "Si46–H78": 4.81, "Cl77–H78": 1.29, "Ge72–Si46": 2.4}}, {"state": "the saddle", "is": "a saddle", "energy_eV": 1.28, "lengths_Å": {"Ge72–Cl77": 2.82, "Si46–H78": 1.71, "Cl77–H78": 1.86, "Ge72–Si46": 2.88}, "angles_deg": {"H78–Cl77–Ge72": 38, "Si46–Ge72–Cl77": 74, "Cl77–H78–Si46": 147, "Ge72–Si46–H78": 35}, "imaginary_wavenumber_per_cm": 604, "stiff_vibrations_per_cm": [1431, 2182, 2247, 3699], "bonded_neighbours_Å": {"Si46": "H78 1.71, Si43 2.35, Si37 2.35, Si45 2.36, Ge72 2.88", "Ge72": "H73 1.51, H74 1.51, H78 1.78, O75 1.78, Si46 2.88", "Cl77": "none", "H78": "Si46 1.71, Ge72 1.78"}, "hirshfeld_charges_e": {"Si46": 0.06, "Ge72": 0.4, "Cl77": -0.24, "H78": -0.04}, "gap_eV": {"r²SCAN+rVV10": 1.42, "HSE06-D3(BJ)": 1.85}, "dipole_e_Å": -0.18}, {"state": "the path's end", "is": "a minimum", "energy_eV": -0.59, "lengths_Å": {"Ge72–Cl77": 2.16, "Si46–H78": 1.49, "Cl77–H78": 3.14, "Ge72–Si46": 4.92}, "stiff_vibrations_per_cm": [2152, 2177, 2202, 3710], "bonded_neighbours_Å": {"Si46": "H78 1.49, Si45 2.34, Si37 2.35, Si43 2.35", "Ge72": "H73 1.52, H74 1.52, O75 1.77, Cl77 2.16", "Cl77": "Ge72 2.16", "H78": "Si46 1.49"}, "hirshfeld_charges_e": {"Si46": 0.06, "Ge72": 0.43, "Cl77": -0.15, "H78": -0.07}, "gap_eV": {"r²SCAN+rVV10": 1.43, "HSE06-D3(BJ)": 1.85}, "dipole_e_Å": 0.16}, {"state": "the surface after the step", "is": "a minimum", "lengths_Å": {"Si46–H78": 1.49}, "stiff_vibrations_per_cm": [2148], "bonded_neighbours_Å": {"Si46": "H78 1.49, Si45 2.34, Si37 2.35, Si43 2.35", "H78": "Si46 1.49"}, "hirshfeld_charges_e": {"Si46": 0.06, "H78": -0.07}, "gap_eV": {"r²SCAN+rVV10": 1.43, "HSE06-D3(BJ)": 1.85}, "band_edges_from_the_vacuum_eV": {"r²SCAN+rVV10": {"highest_filled": -5.05, "lowest_empty": -3.62}, "HSE06-D3(BJ)": {"highest_filled": -5.3, "lowest_empty": -3.45}}, "dipole_e_Å": 0.0}, {"state": "the leaving gas", "is": "a molecule of GeH₃OCl", "lengths_Å": {"Ge72–Cl77": 2.15}, "stiff_vibrations_per_cm": [2148, 2201, 3807], "bonded_neighbours_Å": {"Ge72": "H73 1.52, H74 1.52, O75 1.77, Cl77 2.15", "Cl77": "Ge72 2.15"}, "hirshfeld_charges_e": {"Ge72": 0.43, "Cl77": -0.18}, "homo_lumo_gap_eV": {"r²SCAN+rVV10": 6.85, "HSE06-D3(BJ)": 7.65}}]}, "structures": {"about": "Positions in Å of the reacting groups and the atoms that hold them, with the vacuum along +z. The minima and saddles are r²SCAN+rVV10's. The slab is periodic in its plane, so two bonded atoms may be printed a cell apart.", "the path's start": "Si37 5.76 5.55 13.75; Si43 1.93 5.54 13.78; Si45 3.84 2.22 13.75; Si46 3.85 4.43 14.53; Ge72 3.84 4.44 16.93; H73 3.70 3.04 17.53; H74 5.08 5.15 17.50; O75 2.37 5.28 17.51; H76 2.38 6.21 17.29; Cl77 7.30 2.42 18.32; H78 7.57 3.21 17.34", "the saddle": "Si37 5.79 5.55 13.81; Si43 1.87 5.56 13.83; Si45 3.85 2.20 13.81; Si46 3.83 4.45 14.51; Ge72 3.31 4.76 17.33; H73 2.88 3.44 17.92; H74 4.28 5.75 17.94; O75 1.75 5.59 17.11; H76 1.85 6.53 16.92; Cl77 5.73 3.32 17.13; H78 4.41 4.11 16.09", "the path's end": "Si37 5.76 5.55 13.77; Si43 1.92 5.54 13.77; Si45 3.84 2.22 13.76; Si46 3.85 4.43 14.53; Ge72 2.93 5.78 19.16; H73 2.88 4.46 19.91; H74 2.58 7.03 19.97; O75 1.85 5.58 17.78; H76 1.83 6.36 17.21; Cl77 4.94 6.08 18.44; H78 3.85 4.41 16.02"}, "run_times": ["relaxations with the learned potential PET-MAD and D3(BJ) (76 atoms): 68 s on 8 vCPUs (AMD EPYC).", "search for the step's paths with the learned potential PET-MAD and D3(BJ) (78 atoms): 897 s on 16 vCPUs (AMD EPYC).", "starts for a second search with the learned potential PET-MAD and D3(BJ) (78 atoms): 238 s on 8 vCPUs (AMD EPYC).", "searches for saddles and their ends with a learned potential, and not DFT (78 atoms): 31 s on one shared H100.", "single points on a second search's paths with the learned potential PET-MAD and D3(BJ) (78 atoms): 48 s on 4 vCPUs (AMD EPYC).", "search for the lowest product with the learned potential PET-MAD and D3(BJ) (78 atoms): 105 s on 16 vCPUs (AMD EPYC).", "first guesses at the step's saddles with the learned potential PET-MAD and D3(BJ) (78 atoms): 287 s on 16 vCPUs (AMD EPYC).", "relaxations with a learned potential, and not DFT (72 atoms): 10 s on one shared H100.", "checks of the proposed structures with the learned potential PET-MAD and D3(BJ) (78 atoms): 30 s on 8 vCPUs (AMD EPYC).", "single points of a molecule or a capped cluster in HSE06-D3(BJ), ωB97M-V, r²SCAN+rVV10, in a triple-zeta basis, in PySCF, 7 runs (2 to 20 atoms): 6 to 139 s each on 8 vCPUs (AMD EPYC).", "CCSD(T) of a molecule or a capped cluster in a triple-zeta basis, with MP2 in a quadruple-zeta one, in PySCF, 4 runs (18 to 20 atoms): 302 to 663 s each on 16 vCPUs (AMD EPYC, Intel Xeon).", "CCSD(T) of a molecule or a capped cluster in a triple-zeta basis, with MP2 in a quadruple-zeta one, in PySCF, 3 runs (2 to 14 atoms): 8 to 62 s each on 8 vCPUs (AMD EPYC)."]}